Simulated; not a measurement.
{"material": "amorphous HfAl₂O₅", "defect": "Ce in place of Hf", "method": "These results are calculated by density functional theory, in the hybrid HSE06 unless a key names another functional. The film is modelled by 6 periodic cells, with no surface, which were chosen from 8 for a low energy and a wide gap. First the learned potential PET-MAD-S 1.6 quenched them from the melt at about 70 K/ps, with springs to keep hot anions from pairing. r²SCAN then aged each by keeping whichever of over 100 local disturbances lowered it, and r²SCAN+rVV10 relaxed it to zero stress. Plain r²SCAN then relaxed its atoms once more. Each site is a random Hf atom of a cell. The film only relaxes about the defect, and isn't melted or annealed with it, so an impurity that was there during growth may be bonded otherwise. Our plane-wave PAW DFT code relaxed each charge at fixed volume and spin, first in r²SCAN (500 eV) from distorted starts and from the neighbouring charges' structures, and then in HSE06 (450 eV) from the best of those, at the k-point (¼, ¼, ¼), with Γ too for the band edges. Spin–orbit coupling and zero-point motion are left out. Charged cells have Kumagai and Oba's correction, and vertical levels that of Gake et al., both in our own code, with the film's dielectric constants from perturbation theory in r²SCAN, at Γ in one to three of its cells.", "known_error": "In our tests, mostly on vacancies, H and main-group guests in oxides and nitrides, a site's thermodynamic level in HSE06 moved by 0.05 eV in VASP at the same structures (root mean square), by 0.2 in a cell four times as large, and by 0.2 with 60% more starts, which moved a mean of six sites by 0.1. Most hardly moved, and a few by 1 eV or more. Those starts moved HSE06's vertical levels by 0.4 eV, and formation energies in both HSE06 and r²SCAN by 0.2, apart from two sites in Si₃N₄. Where we compared them, HSE06's gaps of such cells lay from about 1.5 eV under measured ones (SiO₂ and AlN) to about 1 over (Nb₂O₅), so whether a level near an edge is in a real film's gap isn't settled.", "check_against_measurements": "In HSE06, eleven vertical levels in amorphous oxides were 0.9 eV from measured absorption, photoemission and detrapping energies (root mean square), which misses our bar of 0.6, though an absorption also has the attraction that these leave out. The error in a change was 1.2 eV, against 2.1 for predicting none. HSE06's thermodynamic levels in two silicate glasses failed against redox potentials in melts: under 80% of pairs were in order, and changes were worse than predicting none. A melt compensates each charge and these cells don't, and the errors follow the defect's charge, by about 1 eV for each unit.", "definitions": "A level is the Fermi level at which two relaxed charges are equal in energy, whatever barrier lies between them. A vertical level keeps the atoms of its first charge, and has no attraction between electron and hole. Each method's edges are its own highest filled and lowest empty levels of the same cell with nothing added. They can be tail states, and they and the film's own traps can lie on the miscoordinated atoms that a fast quench leaves. U is the level at which a charge gains an electron less that at which it loses one. It is given only at sites where every carrier is on or beside the defect, and the spin on the Ce changes in both steps with no bond between anions made or broken, so its mean needn't be the difference of the mean levels. A carrier counts as spread if under about half of it lies in a sphere of 15 atoms' volume. So small a cell can't hold a shallow, hydrogen-like state. A state with no unpaired electron is spin-restricted. Each method has its own state of each charge, which is the lowest that it found, except that one with a spread carrier has to be 0.7 eV lower to count, and one with a carrier trapped elsewhere 0.5 eV. Charges that weren't tried can be lower, as the film itself can trap further carriers. A bond is any contact within 0.45 Å of the covalent radii's sum that no third atom bridges at over 80°. Formation energies have the Fermi level at the method's own valence edge, and exchange atoms with fcc Ce and hcp Hf. They leave out what the glass itself gained, where undoing the defect shows a gain. If the Ce held all the change, its formal valence would be the charge plus 4.", "charges_tried": ["+1", "0", "−1"], "sites": 6, "levels": [{"charges": "+1/0", "above_valence_edge_in_hse06_ev": {"mean": 0.64, "standard_deviation": 0.32, "sites": 6}, "below_conduction_edge_in_hse06_ev": {"mean": 5.09, "standard_deviation": 0.33, "sites": 6}, "above_valence_edge_by_site_in_hse06_ev": [1.15, 0.47, 0.35, 0.43, 0.5, 0.93], "above_valence_edge_where_all_carriers_are_on_or_beside_the_defect_in_hse06_ev": {"mean": 0.44, "standard_deviation": 0.06, "sites": 4}, "above_valence_edge_in_r2scan_ev": {"mean": -0.07, "standard_deviation": 0.28, "sites": 6}, "notes_on_hse06": ["At 4 of the 6 sites the spin changes on the atoms beside the Ce, and hardly on the Ce itself.", "At 2 of the 6 sites a carrier lies mainly on the film's atoms beyond the defect's first neighbours at charge +1, in a trap that the film has anyway or that the defect made."]}, {"charges": "0/−1", "above_valence_edge_in_hse06_ev": {"mean": 3.15, "standard_deviation": 0.48, "sites": 6}, "below_conduction_edge_in_hse06_ev": {"mean": 2.58, "standard_deviation": 0.43, "sites": 6}, "above_valence_edge_by_site_in_hse06_ev": [3.65, 3.61, 2.41, 3.33, 2.86, 3.02], "above_valence_edge_in_r2scan_ev": {"mean": 2.72, "standard_deviation": 0.42, "sites": 6}}], "vertical_levels": [{"from_charge": "+1", "to_charge": "0", "above_valence_edge_in_hse06_ev": {"mean": 2.14, "standard_deviation": 0.13, "sites": 4}, "below_conduction_edge_in_hse06_ev": {"mean": 3.58, "standard_deviation": 0.26, "sites": 4}, "above_valence_edge_by_site_in_hse06_ev": [null, 2.08, 2.18, 2.31, 2.0, null], "notes_on_hse06": ["At 2 of the 6 sites there is no value, as a carrier lay away from the defect, the orbital nearest the gap wasn't the defect's, the changed state wasn't found on it, or a calculation failed. The mean leaves such sites out."]}, {"from_charge": "0", "to_charge": "−1", "above_valence_edge_in_hse06_ev": {"mean": 4.48, "standard_deviation": 0.45, "sites": 6}, "below_conduction_edge_in_hse06_ev": {"mean": 1.25, "standard_deviation": 0.38, "sites": 6}, "above_valence_edge_by_site_in_hse06_ev": [5.06, 4.83, 3.78, 4.56, 4.36, 4.29]}, {"from_charge": "−1", "to_charge": "0", "above_valence_edge_in_hse06_ev": {"mean": 1.85, "standard_deviation": 0.47, "sites": 6}, "below_conduction_edge_in_hse06_ev": {"mean": 3.88, "standard_deviation": 0.43, "sites": 6}, "above_valence_edge_by_site_in_hse06_ev": [2.28, 2.4, 1.12, 1.94, 1.57, 1.77]}], "states_in_hse06": [{"charge": "+1", "sites_by_where_its_carriers_lie": {"on or beside the defect": 4, "some trapped elsewhere in the film": 2}, "sites_where_it_is_the_lowest_of_the_charges_tried_somewhere_in_the_gap": 6, "sites_by_unpaired_electrons": {"1": 6}, "sites_by_element_with_most_spin": {"O": 6}, "the_guests_spin_and_bonds_are_of": "the 4 of these sites with no carrier elsewhere", "spin_on_the_added_Ce_where_the_state_has_unpaired_electrons": {"mean": 0.0, "standard_deviation": 0.02, "sites": 4}, "bonds_of_the_added_Ce": {"O": {"mean_number": 7.0, "mean_length_angstrom": 2.34}}, "formation_energy_in_r2scan_ev": {"mean": 0.84, "standard_deviation": 0.3, "sites": 6}}, {"charge": "0", "sites_where_it_is_the_lowest_of_the_charges_tried_somewhere_in_the_gap": 6, "sites_by_unpaired_electrons": {"0": 6}, "bonds_of_the_added_Ce": {"O": {"mean_number": 6.7, "mean_length_angstrom": 2.3}}, "formation_energy_in_r2scan_ev": {"mean": 0.78, "standard_deviation": 0.45, "sites": 6}}, {"charge": "−1", "sites_by_where_its_carriers_lie": {"on or beside the defect": 6}, "sites_where_it_is_the_lowest_of_the_charges_tried_somewhere_in_the_gap": 6, "sites_by_unpaired_electrons": {"1": 6}, "sites_by_element_with_most_spin": {"Ce": 6}, "spin_on_the_added_Ce_where_the_state_has_unpaired_electrons": {"mean": 0.99, "standard_deviation": 0.01, "sites": 6}, "bonds_of_the_added_Ce": {"O": {"mean_number": 6.7, "mean_length_angstrom": 2.4}}, "formation_energy_in_r2scan_ev": {"mean": 3.5, "standard_deviation": 0.86, "sites": 6}}], "film": {"cells": 6, "atoms_in_a_cell": {"Al": 28, "Hf": 14, "O": 70}, "atoms_of_all_its_cells_by_number_of_bonds_in_r2scan": {"Al": {"4": 67, "5": 84, "6": 17}, "Hf": {"5": 4, "6": 35, "7": 39, "8": 6}, "O": {"2": 12, "3": 315, "4": 93}}, "density_in_r2scan_rvv10_g_per_cm3": 5.79, "static_dielectric_constant_in_r2scan": 13.41, "electronic_dielectric_constant_in_r2scan": 3.41, "gap_in_hse06_ev": 5.73, "gap_in_r2scan_ev": 4.59, "cells_found_to_trap_one_hole_stably_with_nothing_added_in_hse06": "6 of 6", "level_of_that_hole_above_valence_edge_in_hse06_ev": {"mean": 0.83, "standard_deviation": 0.22, "sites": 6}, "cells_found_to_trap_one_electron_stably_with_nothing_added_in_hse06": "6 of 6", "level_of_that_electron_above_valence_edge_in_hse06_ev": {"mean": 5.22, "standard_deviation": 0.3, "sites": 6}}, "run_times": ["a batch of r²SCAN relaxations in our DFT code, 66 runs (112 atoms): 14 to 8,746 s each on 16 vCPUs (AMD EPYC).", "a batch of r²SCAN single points in our DFT code, 6 runs (112 atoms): 10 to 14 s each on 16 vCPUs (AMD EPYC).", "a batch of HSE06 relaxations in our DFT code, 31 runs (112 atoms): 84 to 28,731 s each on 16 vCPUs (AMD EPYC).", "a batch of HSE06 single points in our DFT code, 12 runs (112 atoms): 27 to 7,655 s each on 16 vCPUs (AMD EPYC)."]}